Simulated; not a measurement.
{"formula": "C14H8Cd3N10S6", "space_group": "P-1", "property": "Bader charges", "method": {"name": "r²SCAN+rVV10, with Bader's analysis of the density", "program": "our DFT code", "known_error": "In our tests on over 100 crystals, our DFT code's and VASP's mean charges of an element differed by 0.01 e in the median, and by about 0.3 e at most, in perchlorates, where our DFT code's match a calculation with all the electrons."}, "notes": ["Sites are numbered by element in the order of the structure's list, and are given only where an element's atoms differ by 0.05 e or more.", "A Bader charge is not an oxidation state: in a salt it's usually smaller, and in an alloy it also counts how the atoms share the space.", "Our own script averages the atoms' charges, and gives any maximum of the density on a bond between two like atoms of a non-metal or metalloid to those atoms.", "The remaining notes are on the crystal's structure and ground state.", "The gap in r²SCAN+rVV10 is typically 20 to 30% too narrow, by our tests."], "structure": {"cell": {"a": 6.784, "b": 9.188, "c": 10.599, "alpha": 107.84, "beta": 91.27, "gamma": 104.22}, "sites": [["Cd", "1a", 0, 0, 0], ["Cd", "1e", 0.5, 0.5, 0], ["Cd", "1f", 0.5, 0, 0.5], ["C", "2i", 0.1277, 0.2928, 0.2889], ["C", "2i", 0.2127, 0.3683, 0.4198], ["C", "2i", 0.2471, 0.6643, 0.2517], ["C", "2i", 0.2642, 0.0863, 0.2784], ["C", "2i", 0.2621, 0.1377, 0.7741], ["C", "2i", 0.3074, 0.7693, 0.8991], ["C", "2i", 0.3213, 0.2897, 0.4752], ["N", "2i", 0.1525, 0.1514, 0.2187], ["N", "2i", 0.258, 0.882, 0.9607], ["N", "2i", 0.3006, 0.6025, 0.1493], ["N", "2i", 0.3268, 0.0632, 0.6824], ["N", "2i", 0.3473, 0.1493, 0.4043], ["H", "2i", 0.0378, 0.3454, 0.2387], ["H", "2i", 0.193, 0.4828, 0.4764], ["H", "2i", 0.2885, 0.9736, 0.2201], ["H", "2i", 0.3887, 0.338, 0.5782], ["S", "2i", 0.1662, 0.2415, 0.9002], ["S", "2i", 0.1685, 0.7476, 0.3935], ["S", "2i", 0.3728, 0.6129, 0.8095]], "relaxed_in": "r²SCAN+rVV10", "starting_structure": "a measured one from the Crystallography Open Database"}, "values": {"mean_charges_e": {"Cd": 1.25, "C": 0.58, "N": -1.37, "H": 0.12, "S": 0.16}, "charges_of_unlike_sites_e": {"Cd1": 1.27, "Cd2": 1.21, "Cd3": 1.27, "C1": 0.56, "C2": 0.01, "C3": 0.56, "C4": 1.19, "C5": 0.59, "C6": 0.56, "C7": 0.56, "N1": -1.33, "N2": -1.4, "N3": -1.41, "N4": -1.4, "N5": -1.33}, "mean_basin_volumes_Å3": {"Cd": 15.5, "C": 10.3, "N": 18.0, "H": 6.2, "S": 29.1}}, "ground_state": {"method": "r²SCAN+rVV10", "program": "our DFT code", "energy_above_hull_meV_per_atom": 264, "magnetic_order": "none"}, "run_times": {"this_property": ["Our DFT code, r²SCAN+rVV10 single point with Bader charges (41 atoms, 72 k-points): 43 s on 16 vCPUs (AMD EPYC)."]}}